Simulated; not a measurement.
{"reaction": "Ti(MeCp)Et3 → Ti(MeCp)Et2 + Et", "what": "Loss of Et from triethyl(methylcyclopentadienyl)titanium as a radical, in the gas", "ligands": {"MeCp": "methylcyclopentadienyl", "Et": "ethyl"}, "about": "Each species is calculated as one uncharged molecule in vacuum, in its lowest form found, whatever its form in a real solid, liquid or vapour. Molecules are chosen to fill series, and some have never been made.", "series": ["Loss of Et from M(MeCp)Et3 as a radical, in the gas", "Loss of X from Ti(MeCp)X3 as a radical, in the gas", "Loss of Et from TiEt3Z as a radical, in the gas"], "method": {"program": "The DFT code, in Gaussian basis sets, with all electrons and scalar relativity (X2C).", "structures": "Shapes, conformers and spins were searched with the learned potential OrbMol-v2. The lowest few of each spin were then relaxed in PBE0-D3(BJ), which also gave the harmonic vibrations. That used x2c-TZVPPall on C and H, and the energies' basis on other atoms.", "energies": "Single points on those structures, each with a search for lower electronic states, in x2c-TZVPPall (quadruple zeta from K on) with added diffuse functions, and with no counterpoise correction. Open shells are unrestricted, and so is a singlet where that lowers it. Each species has the spin that is lowest in ωB97M-V, which is the main method. ωB97M(2) is a double hybrid. Its second-order term can fail badly for a partly filled d shell, above all in the first row.", "CCSD(T)": "On restricted Hartree–Fock orbitals, in x2c-TZVPPall, plus MP2's change on going to x2c-QZVPPall with added diffuse functions. Hf to Hg instead have cc-pwCVTZ-PP and cc-pwCVQZ-PP, with core potentials. The valence is correlated, with any shells just under it, and the rest is frozen. It isn't extrapolated to a complete basis.", "thermal_terms": "An ideal gas at 1 bar, of rigid rotors with PBE0-D3(BJ)'s unscaled harmonic vibrations. The entropy of modes under about 100 cm⁻¹ is damped by Grimme's formula. Only one conformer counts, so entropies and free energies of floppy molecules are rough. All the methods share these terms, and the spin–orbit shift.", "charges_and_bond_orders": "Intrinsic charges and spin populations come from the DFT code's own form of intrinsic atomic orbitals, and bond orders are Wiberg–Mayer indices in similar orbitals.", "spin_orbit_coupling": "Only degenerate radicals' first-order lowering is counted, from their PBE0 orbitals, or for a free atom from the DFT code's built-in PBE atom."}, "check_against_measurements": "On 30 measured transition metals' bond enthalpies (nearly all to F, Cl or methyl, and none of them to Zr or Hf), ωB97M-V is off by a mean of 18 kJ/mol (4.8%), and passes the marks that were set beforehand. Its changes between like molecules are 23% off, and 47 of the 49 clear ones have the right sign. The other methods' mean errors are PBE0-D3(BJ) 3.7%, r²SCAN-D4 6.2%, ωB97M(2) 5.3%, CCSD(T) 3.8% on 25. CCSD(T)'s leaves out 1 case with a free Cu atom or opposed spins, withheld by a rule made after this check showed that such values can be far off.", "check_of_the_search": "Of 139 random reactions that were searched again, with 2.5 times the effort and other random starts, 0 of 263 species and 2 of 32 saddles came out over 4 kJ/mol lower. The largest fall in a barrier was 41 kJ/mol (13%). The reaction enthalpies moved by a mean of 0.1 kJ/mol (0.04%). That leaves out 1 whose repeat hadn't ended.", "products_less_reactants": {"enthalpy_at_298_K_kJ_per_mol": {"ωB97M-V": 203.1, "PBE0-D3(BJ)": 202.3, "r²SCAN-D4": 208.8, "ωB97M(2)": 219.8, "CCSD(T)": 225.0}, "agreement": "The 5 values agree on its sign. They span 23 kJ/mol, or 11% of ωB97M-V's.", "its_parts_kJ_per_mol": {"ωB97M-V electronic energy": 214.2, "spin–orbit shift": 0.0, "PBE0-D3(BJ) zero-point energy": -12.4, "heating to 298 K": 1.3}, "PBE0-D3(BJ)_entropy_at_298_K_J_per_mol_K": 180, "ωB97M-V_Gibbs_energy_at_1_bar_kJ_per_mol": {"298 K": 149, "500 K": 111, "700 K": 74}, "D3(BJ)_dispersion's_part_of_PBE0's_value_kJ_per_mol": 19.0}, "the_broken_bond_in_PBE0-D3(BJ)": {"ligand": "Et", "distances_Å": {"Ti–C": 2.095}, "bond_order": 0.82, "relaxed_force_constant_N_per_m": 167, "ligand's_intrinsic_charge_e": -0.35, "ligand's_Bader_charge_e": -0.48, "electronic_energy_to_part_the_unrelaxed_fragments_kJ_per_mol": 281, "their_relaxation_afterwards_kJ_per_mol": {"the rest": -32, "the ligand": -34}}, "ceilings_on_the_rate": {"method": "A rough ceiling, as no path was searched: the equilibrium constant, times the rate at which the two products would rejoin if every collision of hard spheres 5 Å across did so, and at most kT/h. A barrier to rejoining, a change of spin or the need to line up makes the real rate lower, perhaps by powers of ten. It's the forward rate alone, in the high-pressure limit, so a small molecule at a reactor's pressure can be far slower, and a surface far faster. The rates aren't checked against measurements, and an error of 10 kJ/mol changes one 8-fold at 300 °C. The methods share their entropies, whose error can be tenfold too, and isn't in the spread.", "200 °C": {"log10_of_the_rate_per_s": {"ωB97M-V": -3.0, "PBE0-D3(BJ)": -2.9, "r²SCAN-D4": -3.6, "ωB97M(2)": -4.8, "CCSD(T)": -5.4}, "spread_across_methods_in_powers_of_ten": 2.5, "in_ωB97M-V": {"set_by": "the products' parting", "ΔH_kJ_per_mol": 202, "log10_of_the_prefactor_of_exp(−ΔH/RT)_per_s": 19.3}}, "300 °C": {"log10_of_the_rate_per_s": {"ωB97M-V": 0.9, "PBE0-D3(BJ)": 1.0, "r²SCAN-D4": 0.4, "ωB97M(2)": -0.6, "CCSD(T)": -1.1}, "spread_across_methods_in_powers_of_ten": 2.1, "in_ωB97M-V": {"set_by": "the products' parting", "ΔH_kJ_per_mol": 201, "log10_of_the_prefactor_of_exp(−ΔH/RT)_per_s": 19.2}}, "400 °C": {"log10_of_the_rate_per_s": {"ωB97M-V": 3.7, "PBE0-D3(BJ)": 3.7, "r²SCAN-D4": 3.2, "ωB97M(2)": 2.4, "CCSD(T)": 2.0}, "spread_across_methods_in_powers_of_ten": 1.8, "in_ωB97M-V": {"set_by": "the products' parting", "ΔH_kJ_per_mol": 200, "log10_of_the_prefactor_of_exp(−ΔH/RT)_per_s": 19.2}}}, "species": [{"species": "Ti(MeCp)Et3", "name": "triethyl(methylcyclopentadienyl)titanium", "formula": "C12H22Ti", "spin": "singlet", "starts_relaxed": {"by the learned potential": 36, "by DFT, until clearly higher": 2}, "in_PBE0-D3(BJ)": {"bonds_to_the_centre": [{"ligand": "MeCp", "count": 1, "binds": "by 5 of its 5 possible donor atoms", "distances_Å": {"Ti–C": [2.352, 2.359, 2.363, 2.37, 2.384]}, "sum_of_those_bonds'_orders": 1.15, "ligand's_intrinsic_charge_e": -0.3}, {"ligand": "Et", "count": 2, "distances_Å": {"Ti–C": 2.085}, "bond_order": 0.83, "relaxed_force_constant_N_per_m": 165, "ligand's_intrinsic_charge_e": -0.35}, {"ligand": "Et", "count": 1, "distances_Å": {"Ti–C": 2.095}, "bond_order": 0.82, "relaxed_force_constant_N_per_m": 167, "ligand's_intrinsic_charge_e": -0.35}], "angles_degrees": {"C–Ti–C": [102, 103, 105], "C–Ti–MeCp": [114, 115, 116]}, "centre's_charge_e": {"intrinsic": 1.34, "Bader": 1.88}, "dipole_moment_D": 0.91, "highest_filled_level_eV": -6.67, "orbital_gap_eV": 5.57, "zero_point_energy_kJ_per_mol": 796.1, "entropy_at_298_K_J_per_mol_K": 564, "strongest_harmonic_infrared_bands_[cm⁻¹,km/mol]": [[439, 48], [829, 106], [3021, 202], [3077, 86], [3102, 95]], "atoms_Å": "Ti 0.000 0.000 0.000; C -0.418 1.817 -1.462; C 0.677 2.191 -0.654; C 0.721 3.324 0.313; C 1.733 1.299 -0.945; C 1.291 0.390 -1.928; C -0.041 0.710 -2.250; H -1.389 2.287 -1.455; H 1.114 4.224 -0.168; H 1.367 3.099 1.163; H -0.273 3.560 0.694; H 2.706 1.305 -0.479; H 1.855 -0.443 -2.320; H -0.670 0.185 -2.950; C -2.692 1.489 0.968; C -1.402 0.781 1.331; H -3.357 1.625 1.828; H -3.256 0.936 0.212; H -2.499 2.483 0.558; H -1.622 -0.171 1.845; H -0.811 1.371 2.046; C -0.342 -2.639 -1.778; C -0.919 -1.736 -0.705; H 0.683 -2.939 -1.543; H -0.918 -3.561 -1.912; H -0.311 -2.139 -2.749; H -0.999 -2.281 0.251; H -1.942 -1.421 -0.956; C 2.617 -1.554 0.729; C 1.512 -0.672 1.285; H 2.215 -2.394 0.158; H 3.252 -1.980 1.513; H 3.274 -0.997 0.055; H 0.893 -1.242 1.998; H 1.923 0.174 1.848"}}, {"species": "Ti(MeCp)Et2", "name": "diethyl(methylcyclopentadienyl)titanium", "formula": "C10H17Ti", "spin": "doublet", "⟨S²⟩_in_ωB97M-V": 0.755, "starts_relaxed": {"by the learned potential": 40, "by DFT, until clearly higher": 3}, "in_PBE0-D3(BJ)": {"bonds_to_the_centre": [{"ligand": "MeCp", "count": 1, "binds": "by 5 of its 5 possible donor atoms", "distances_Å": {"Ti–C": [2.332, 2.338, 2.357, 2.381, 2.385]}, "sum_of_those_bonds'_orders": 1.09, "ligand's_intrinsic_charge_e": -0.4}, {"ligand": "Et", "count": 2, "distances_Å": {"Ti–C": 2.12}, "bond_order": 0.7, "relaxed_force_constant_N_per_m": 175, "ligand's_intrinsic_charge_e": -0.38}], "angles_degrees": {"C–Ti–C": [123], "C–Ti–MeCp": [117, 120]}, "centre's_charge_e": {"intrinsic": 1.15, "Bader": 1.62}, "centre's_intrinsic_spin_population": 1.05, "dipole_moment_D": 0.73, "highest_filled_level_eV": -4.95, "orbital_gap_eV": 3.76, "zero_point_energy_kJ_per_mol": 627.9, "entropy_at_298_K_J_per_mol_K": 489, "strongest_harmonic_infrared_bands_[cm⁻¹,km/mol]": [[569, 45], [807, 88], [2667, 55], [3070, 70], [3151, 52]], "atoms_Å": "Ti 0.000 0.000 0.000; C -0.114 2.335 -0.046; C -1.177 1.885 -0.864; C -1.341 2.139 -2.324; C -2.071 1.176 -0.034; C -1.576 1.191 1.287; C -0.364 1.914 1.282; H 0.728 2.924 -0.379; H -1.923 3.049 -2.495; H -0.376 2.269 -2.816; H -1.860 1.315 -2.813; H -2.970 0.679 -0.368; H -2.040 0.730 2.146; H 0.267 2.100 2.136; C -0.503 -2.365 -0.566; C -0.650 -1.251 -1.584; H -1.439 -2.868 -0.322; H 0.236 -3.119 -0.841; H -0.132 -2.015 0.445; H 0.004 -1.388 -2.445; H -1.672 -1.115 -1.930; C 2.364 -0.731 -0.130; C 1.695 -0.427 1.195; H 2.685 -1.768 -0.235; H 1.687 -0.590 -1.027; H 3.208 -0.080 -0.358; H 2.152 0.403 1.729; H 1.656 -1.296 1.851"}}, {"species": "Et", "name": "ethyl radical", "formula": "C2H5", "smiles": "[CH2]C", "spin": "doublet", "⟨S²⟩_in_ωB97M-V": 0.753}], "run_times": ["search over shapes, conformers and spins, with the learned potential OrbMol-v2, 3 runs (7 to 35 atoms): 14 to 431 s each on 4 vCPUs (AMD EPYC, Intel Xeon).", "PBE0-D3(BJ) relaxations and vibrations, in the DFT code, 2 runs (28 to 35 atoms): 363 to 757 s each on 16 vCPUs (AMD EPYC).", "single points in four functionals, with PBE0's charges and bond orders, in the DFT code, 2 runs (28 to 35 atoms): 251 to 445 s each on 16 vCPUs (AMD EPYC).", "PBE0-D3(BJ) relaxations and vibrations, in the DFT code (7 atoms): 20 s on 4 vCPUs (AMD EPYC).", "single points in four functionals, with PBE0's charges and bond orders, in the DFT code (7 atoms): 19 s on 4 vCPUs (AMD EPYC).", "CCSD(T) in a triple-zeta basis, and MP2 in a quadruple-zeta one, in the DFT code, 2 runs (28 to 35 atoms): 105 to 231 s each on one H200.", "CCSD(T) in a triple-zeta basis, and MP2 in a quadruple-zeta one, in the DFT code (7 atoms): 9 s on 4 vCPUs (AMD EPYC).", "PBE0-D3(BJ) single points of the two unrelaxed fragments, in the DFT code (28 atoms): 23 s on 8 vCPUs (AMD EPYC)."]}